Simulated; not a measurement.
{"formula": "Ca2MnSi2", "space_group": "C2/m", "property": "electric field gradients and quadrupole couplings", "method": {"name": "r²SCAN", "program": "dft", "known_error": "In our tests on 74 crystals, none a known magnet or with a U, 83 quadrupole couplings lay typically 10% from the measured ones, but small ones can be far off, and in four salts with nearly degenerate d orbitals Fe's Mössbauer splittings were mostly 1.6 to 3 times too large."}, "notes": ["The gradients are for atoms at rest. Vzz is the tensor's principal value of largest size. A coupling is the size of eQVzz/h, for the isotope's tabulated quadrupole moment Q (Stone, IAEA, INDC(NDS)-0833, 2021). A site's number counts its element's sites in the structure's order.", "The gradients are those of the magnetic state, whose order, uneven filling of the orbitals or slight distortion can give a site a gradient or an asymmetry that the structure's symmetry forbids. Where it makes a site's atoms differ, the largest is given. An NQR line leaves out the hyperfine field of that order, which would split it.", "The remaining notes are on the crystal's structure and ground state.", "r²SCAN can give a metal moments that are too large, or that the real one lacks, and can choose the wrong order."], "caution": "Some of these results are doubtful; see the notes after them.", "values": {"sites": {"Ca1": {"Vzz_1e21_V_per_m2": 2.0, "asymmetry": 0.0, "isotope": "43Ca", "quadrupole_coupling_size_MHz": 1.98, "highest_NQR_line_MHz": 0.424}, "Ca2": {"Vzz_1e21_V_per_m2": -1.4, "asymmetry": 0.55, "isotope": "43Ca", "quadrupole_coupling_size_MHz": 1.39, "highest_NQR_line_MHz": 0.287}, "Mn": {"Vzz_1e21_V_per_m2": -1.56, "asymmetry": 0.47, "Vzz_axis": "at 31° to its shortest bond (to Si)", "isotope": "55Mn", "quadrupole_coupling_size_MHz": 12.5, "highest_NQR_line_MHz": 3.59}, "Si1": {"Vzz_1e21_V_per_m2": 3.59, "asymmetry": 0.01}, "Si2": {"Vzz_1e21_V_per_m2": 2.94, "asymmetry": 0.42}}}, "structure": {"cell": {"a": 10.913, "b": 4.386, "c": 10.382, "beta": 119.67}, "sites": [["Ca", "4i", 0.007, 0, 0.1803], ["Ca", "4i", 0.1851, 0, 0.6063], ["Mn", "4i", 0.2776, 0, 0.1244], ["Si", "4i", 0.3683, 0, 0.9433], ["Si", "4i", 0.4927, 0, 0.6153]], "relaxed_in": "r²SCAN", "starting_structure": "a calculated one from the Alexandria database"}, "ground_state": {"method": "r²SCAN", "program": "dft", "energy_above_hull_meV_per_atom": 50, "magnetic_order": "antiferromagnetic"}, "notes_on_the_results": {"notes": ["By Löwdin's projections, Mn's d orbitals hold 5.53 electrons, and dxy + dx²−y² − (dxz + dyz)/2 − dz² is −0.09, with z along the axis of Vzz. These counts move charge from anions to cations, so they compare only between sites with like neighbours, and to about 0.03 electron. A positive imbalance makes Vzz more positive, but uneven p orbitals, which aren't counted, often outweigh it.", "At Ca1, Ca2, Si1 and Si2, a coarser mesh of k-points may change the gradient by up to a quarter, or by 0.04 × 10²¹ V/m² where it is small."]}, "run_times": {"this_property": ["r²SCAN single point with electric field gradients, 2 runs (20 atoms, spin-polarised): 1.9 min (288 k-points) and 3.5 min (432 k-points) on 16 vCPUs (Intel Xeon).", "r²SCAN single point (20 atoms, 288 k-points, spin-polarised): 2.2 min on 16 vCPUs (Intel Xeon).", "Together these used 2.0 vCPU-hours."]}}